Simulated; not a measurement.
{"formula": "Mg5Pd6Si", "space_group": "Cmmm", "property": "surface energy and work function", "of": {"face": "(0 2 1)", "terminations": ["half a plane of Pd, with Mg at 0.33 Å beneath it as cut", "half a plane of Pd, with Mg at 0.50 Å, Pd at 0.97 Å and Mg at 1.21 Å beneath it as cut"]}, "method": {"name": "r²SCAN on a slab", "program": "dft", "known_error": "In our r²SCAN tests, work functions were 0.2 eV too low on average and up to 0.7 (37 faces of 16 crystals), and five elements' mean surface energies within 21% of measurement; compounds' are untested."}, "notes": ["The surface stress is rough: in our test on one face of a metal, it went from 0.8 to 1.9 N/m with the mesh and the thickness.", "The cut leaves half of one plane on each side, and a face that ends in a whole plane can have very different values.", "The slab's two sides differ, so its energy and stress are their means, and any pair of numbers is in the order of the terminations.", "The slab is bare and stoichiometric. A learned potential (PET-OMat) chose its cut and starting positions, from which r²SCAN relaxed it, with its middle held. A reconstruction may have been missed, and no other thickness was tried."], "values": {"mean_surface_energy_J_per_m2": 1.34, "work_function_eV": [4.03, 3.82], "mean_tensile_surface_stress_averaged_over_directions_N_per_m": 1.3, "outer_atoms_move_out_from_slab_middle_A": [{"Pd": -0.3}, {"Pd": -0.39}]}, "structure": {"cell": {"a": 4.459, "b": 13.365, "c": 6.158}, "sites": [["Mg", "2a", 0, 0, 0], ["Mg", "4i", 0, 0.3305, 0], ["Mg", "4j", 0, 0.3287, 0.5], ["Pd", "4l", 0, 0.5, 0.2667], ["Pd", "8n", 0, 0.1563, 0.2605], ["Si", "2d", 0, 0, 0.5]], "relaxed_in": "r²SCAN", "starting_structure": "a calculated one from the Alexandria database", "slab": {"atoms": 72, "thickness_A": 13.6, "surface_cell": {"a": 8.92, "b": 9.36, "gamma": 103.8}}}, "ground_state": {"method": "r²SCAN", "program": "dft", "energy_above_hull_meV_per_atom": 10, "magnetic_order": "none"}, "notes_on_the_results": {"notes": ["The cut breaks 29.6 Mg–Pd (2.63 to 2.83 Å), 9.9 Mg–Mg (3.08 to 3.18 Å), 9.9 Pd–Pd (2.87 to 3.28 Å) and 4.9 Pd–Si (2.56 to 2.65 Å) bonds per nm², besides 2.5 Mg–Si (3.08 Å) contacts, for the two new faces together.", "Another cut of this face gives 1.31 J/m², as the mean of its two sides.", "Another cut of this face gives 1.39 J/m²."]}, "run_times": {"this_property": ["The learned potential PET-OMat, first guess at the structure, which DFT may not use (12 atoms): 8 s on 4 vCPUs (AMD EPYC).", "The learned potential PET-OMat, screening and relaxations of candidate slabs, 3 runs (at most 112 atoms): from 52 s (1 face) to 4.3 min (14 faces) on 16 vCPUs, summing to 6.1 min.", "r²SCAN relaxation in a fixed cell, 6 runs (cell with vacuum): from 36 s (48 atoms, 30 k-points, 5 steps) to 5.3 min (72 atoms, 20 k-points, 4 steps) on 16 vCPUs, summing to 12 min.", "r²SCAN single point, 12 runs: from 27 s (12 atoms, 1,144 k-points) to 6.3 min (72 atoms, 42 k-points, cell with vacuum) on 16 vCPUs, summing to 18 min.", "Together these used 9.8 vCPU-hours.", "These runs were for 6 cuts of its faces together."]}}